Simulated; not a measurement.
{"formula": "CaBi2O3(TeO3)", "space_group": "R3", "property": "effective masses", "method": {"name": "r²SCAN without spin–orbit coupling or phonons, as the bare bands' conductivity masses, averaged over each edge's carriers at 300 K", "program": "The DFT code and BoltzTraP2 26.3.1", "known_error": "Without spin–orbit coupling, masses in compounds of Tl, Pb, Bi, Po or At can be far off, and in our tests on two lead chalcogenides were about four times the measured ones or more."}, "notes": ["A carrier's mass is the harmonic mean over directions.", "The distance to the next band is the least at one k-point, among the states within 0.1 eV of the edge.", "Spin–orbit coupling on its heavy atoms can change the masses markedly.", "Coordinates of k are in the reciprocal axes of the conventional cell.", "The remaining notes are on the crystal's structure and ground state.", "With spin–orbit coupling a gap in r²SCAN is usually too narrow, so it needn't be nearer the real one than the gap without."], "structure": {"cell": {"a": 6.134, "c": 14.572}, "sites": [["Ca", "3a", 0, 0, 0], ["Bi", "3a", 0, 0, 0.2179], ["Bi", "3a", 0, 0, 0.7398], ["Te", "3a", 0, 0, 0.5196], ["O", "9b", 0.0459, 0.7728, 0.6001], ["O", "9b", 0.0776, 0.3887, 0.7865]], "relaxed_in": "r²SCAN", "starting_structure": "a calculated one from the Alexandria database"}, "values": {"electron_mass_mₑ": 1.0, "electron_masses_by_direction_mₑ": {"in the ab plane": 0.71, "along c": 9.3}, "electron_density_of_states_mass_mₑ": 4.3, "effective_density_of_conduction_states_at_300_K_per_cm3": 2.2e+20, "conduction_bottom_at": "near k = (0.69, −0.38, 0.18)", "distance_to_the_next_conduction_band_eV": 0.47, "hole_mass_mₑ": 1.2, "hole_masses_by_direction_mₑ": {"in the ab plane": 0.89, "along c": 3.2}, "hole_density_of_states_mass_mₑ": 1.3, "effective_density_of_valence_states_at_300_K_per_cm3": 3.8e+19, "valence_top_at": "Γ", "distance_to_the_next_valence_band_eV": 0.82}, "ground_state": {"method": "r²SCAN", "program": "dft", "energy_above_hull_meV_per_atom": 110, "magnetic_order": "none"}, "notes_on_the_results": {"notes": ["The remaining notes are on the crystal's structure and ground state.", "Without spin–orbit coupling, a wide gap in r²SCAN of an oxide of Bi is typically within about 10% of the measured edge of absorption."]}, "run_times": {"this_property": ["r²SCAN single point with band energies, 2 runs (10 atoms, 4×4×4 k-mesh): 9 s (bands at 1 k-point) and 14 s (bands at 60 k-points) on 4 vCPUs (AMD EPYC).", "r²SCAN single point with band energies, 4 runs (10 atoms, 4×4×4 k-mesh): from 11 s to 36 s (both of those: bands at 320 k-points) on 16 vCPUs (AMD EPYC), summing to 76 s.", "BoltzTraP2, band interpolation and Boltzmann transport (10 atoms, 2 bands, 558 irreducible k-points): 6 s on 4 vCPUs (Intel Xeon).", "Together these used 22 vCPU-minutes."]}}